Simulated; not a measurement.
{"formula": "C7H5NO4", "space_group": "P-1", "property": "spin–orbit splittings at the band edges", "method": {"name": "r²SCAN with spin–orbit coupling", "program": "dft", "known_error": "In our tests on 11 semiconductors with no atom heavier than tellurium, r²SCAN's split-off energies were typically 5% under the measured ones (in Carrier and Wei, arXiv:cond-mat/0403409), while its gaps are usually too narrow, and its spin splittings have had only one test against measurement (Sakano et al., arXiv:1205.3005)."}, "notes": ["The bands, and so the gap, were made self-consistent with spin–orbit coupling, with no atom moved.", "The crystal has an inversion, which with time reversal keeps every level twofold, so no band's spins are split.", "Coordinates of k are in the reciprocal axes of the conventional cell.", "The remaining notes are on the crystal's structure and ground state.", "In a crystal of molecules, the gap in r²SCAN+rVV10 was typically 35 to 45% narrower than by G₀W₀ in our tests."], "structure": {"cell": {"a": 4.918, "b": 7.378, "c": 10.195, "alpha": 68.28, "beta": 78.6, "gamma": 70.69}, "sites": [["C", "2i", 0.0093, 0.0688, 0.3113], ["C", "2i", 0.021, 0.3467, 0.8828], ["C", "2i", 0.0287, 0.2126, 0.8037], ["C", "2i", 0.1689, 0.7341, 0.2952], ["C", "2i", 0.1952, 0.8724, 0.3502], ["C", "2i", 0.198, 0.8764, 0.7818], ["C", "2i", 0.2132, 0.015, 0.8405], ["H", "2i", 0.0261, 0.1784, 0.3541], ["H", "2i", 0.2261, 0.3853, 0.0066], ["H", "2i", 0.3459, 0.7245, 0.8108], ["H", "2i", 0.3535, 0.824, 0.4256], ["H", "2i", 0.3647, 0.9697, 0.9185], ["O", "2i", 0.1958, 0.514, 0.1062], ["O", "2i", 0.2265, 0.3893, 0.4016], ["O", "2i", 0.2554, 0.297, 0.9462], ["O", "2i", 0.3952, 0.5027, 0.6423], ["N", "2i", 0.3466, 0.524, 0.3537]], "relaxed_in": "r²SCAN+rVV10", "starting_structure": "a measured one from the Crystallography Open Database"}, "values": {"r²SCAN_gap_without_the_coupling_eV": 2.99, "r²SCAN_gap_with_the_coupling_eV": 2.99, "valence_top_at": "near k = (0.54, 0.33, 0.04)", "conduction_bottom_at": "Γ", "valence_spin_splitting_meV": 0, "valence_spin_splitting_coefficient_α_eV_Å": 0, "conduction_spin_splitting_meV": 0, "conduction_spin_splitting_coefficient_α_eV_Å": 0}, "ground_state": {"method": "r²SCAN+rVV10", "program": "dft", "energy_above_hull_meV_per_atom": 396, "magnetic_order": "none"}, "notes_on_the_results": {"notes": ["Without the coupling, neither edge is a threefold level that lies clear of the other bands, so no split-off energy is given."]}, "run_times": {"this_property": ["r²SCAN single point, 2 runs (34 atoms): 5 s (30 k-points) and 15 s (140 k-points) on 16 vCPUs (AMD EPYC).", "r²SCAN single point with band energies, 2 runs (34 atoms, 30 k-points): 5 s (bands at 46 k-points) and 8 s (bands at 127 k-points) on 16 vCPUs (AMD EPYC).", "r²SCAN+SOC single point with band energies (34 atoms, 30 k-points, with a search for the band edges over many further k-points): 14 s on 16 vCPUs (AMD EPYC).", "Together these used 13 vCPU-minutes."]}}